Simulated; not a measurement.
{"formula": "Ba7Ti2Ta4O21", "space_group": "R-3m", "property": "electric field gradients and quadrupole couplings", "method": {"name": "r²SCAN", "program": "dft", "known_error": "In our tests on 74 crystals, 83 quadrupole couplings of various elements lay typically 10% from the measured ones, and within 25% four times in five, though small ones can be far off."}, "notes": ["The gradients are for atoms at rest. Vzz is the tensor's principal value of largest size. A coupling is the size of eQVzz/h, for the isotope's tabulated quadrupole moment Q (Stone, IAEA, INDC(NDS)-0833, 2021). A site's number counts its element's sites in the structure's order.", "Spin–orbit coupling is left out, which can move the gradients at and beside Ta. In our tests it moved some heavy elements' by next to nothing, and Bi's in Bi₂Se₃ by over half.", "The remaining notes are on the crystal's structure and ground state.", "In a wide-gap oxide of Ti, V, Nb, Ta, Mo or W, the gap in r²SCAN is typically 0 to 15% below the measured edge of absorption, by our tests."], "values": {"sites": {"Ba1": {"Vzz_1e21_V_per_m2": -2.64, "asymmetry": 0.0, "isotope": "137Ba", "quadrupole_coupling_size_MHz": 15.1, "highest_NQR_line_MHz": 7.53}, "Ba2": {"Vzz_1e21_V_per_m2": 1.45, "asymmetry": 0.0, "isotope": "137Ba", "quadrupole_coupling_size_MHz": 8.29, "highest_NQR_line_MHz": 4.15}, "Ba3": {"Vzz_1e21_V_per_m2": -2.67, "asymmetry": 0.0, "isotope": "137Ba", "quadrupole_coupling_size_MHz": 15.2, "highest_NQR_line_MHz": 7.62}, "Ba4": {"Vzz_1e21_V_per_m2": -1.43, "asymmetry": 0.0, "isotope": "137Ba", "quadrupole_coupling_size_MHz": 8.15, "highest_NQR_line_MHz": 4.08}, "Ti": {"Vzz_1e21_V_per_m2": 2.86, "asymmetry": 0.0, "Vzz_axis": "along c", "isotope": "49Ti", "quadrupole_coupling_size_MHz": 17.1, "highest_NQR_line_MHz": 3.66}, "Ta1": {"Vzz_1e21_V_per_m2": 6.01, "asymmetry": 0.0, "isotope": "181Ta", "quadrupole_coupling_size_MHz": 461, "highest_NQR_line_MHz": 98.7}, "Ta2": {"Vzz_1e21_V_per_m2": 19.0, "asymmetry": 0.0, "isotope": "181Ta", "quadrupole_coupling_size_MHz": 1456, "highest_NQR_line_MHz": 312}, "O1": {"Vzz_1e21_V_per_m2": 2.89, "asymmetry": 0.02, "isotope": "17O", "quadrupole_coupling_size_MHz": 1.79, "highest_NQR_line_MHz": 0.536}, "O2": {"Vzz_1e21_V_per_m2": 2.52, "asymmetry": 0.14, "isotope": "17O", "quadrupole_coupling_size_MHz": 1.56, "highest_NQR_line_MHz": 0.466}, "O3": {"Vzz_1e21_V_per_m2": -1.72, "asymmetry": 0.28, "isotope": "17O", "quadrupole_coupling_size_MHz": 1.06, "highest_NQR_line_MHz": 0.314}, "O4": {"Vzz_1e21_V_per_m2": 1.73, "asymmetry": 0.0, "isotope": "17O", "quadrupole_coupling_size_MHz": 1.07, "highest_NQR_line_MHz": 0.322}}}, "structure": {"cell": {"a": 5.767, "c": 49.67}, "sites": [["Ba", "3a", 0, 0, 0], ["Ba", "6c", 0, 0, 0.1503], ["Ba", "6c", 0, 0, 0.2357], ["Ba", "6c", 0, 0, 0.3818], ["Ti", "6c", 0, 0, 0.0747], ["Ta", "6c", 0, 0, 0.3081], ["Ta", "6c", 0, 0, 0.4553], ["O", "9e", 0.5, 0, 0], ["O", "18h", 0.1634, 0.8366, 0.0924], ["O", "18h", 0.1637, 0.8363, 0.4726], ["O", "18h", 0.1643, 0.8357, 0.7127]], "relaxed_in": "r²SCAN", "starting_structure": "a guess, made by putting other elements into another crystal's structure, and relaxing or resizing it with learned potentials"}, "ground_state": {"method": "r²SCAN", "program": "dft", "energy_above_hull_meV_per_atom": 2, "magnetic_order": "none"}, "run_times": {"this_property": ["r²SCAN single point with electric field gradients (34 atoms, 100 k-points): 11 s on 16 vCPUs (AMD EPYC)."]}}